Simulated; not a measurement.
{"formula": "NaAgZn2F6", "space_group": "C2/c", "property": "refractive index and optical absorption", "method": {"name": "r²SCAN by independent particles, moved to HSE06's gap, without excitons, local fields, phonons or spin–orbit coupling", "program": "dft", "known_error": "In our tests on 54 crystals with direct gaps over 1.2 eV, it missed the refractive index measured below the gap by 3% on average, while Abbe numbers were about a quarter too high, and absorption near the edge was often only half the measured."}, "notes": ["The onsets rest on HSE06's gap, which is too narrow in such halides, and leave out excitons, which lower a real edge and so take back part of that error. In our tests on five, that gap lay from 1.5 eV under the measured edge of absorption to 0.3 above it.", "The remaining notes are on the crystal's structure and ground state.", "r²SCAN puts Cu's and Ag's filled d levels too high, so such a compound's gap is typically 1 to 2 eV too narrow, and can close."], "caution": "Some of these results are doubtful; see the notes after them.", "structure": {"cell": {"a": 11.014, "b": 8.699, "c": 5.517, "beta": 95.06}, "sites": [["Na", "4e", 0, 0.0898, 0.25], ["Ag", "4e", 0, 0.6598, 0.25], ["Zn", "8f", 0.2456, 0.3917, 0.1763], ["F", "8f", 0.1093, 0.1117, 0.6104], ["F", "8f", 0.1501, 0.4709, 0.4489], ["F", "8f", 0.1539, 0.2041, 0.093]], "relaxed_in": "r²SCAN", "starting_structure": "a calculated one from the Alexandria database"}, "values": {"refractive_index_at_long_wavelengths": 1.51, "electronic_permittivity": 2.27, "refractive_index_at_589_nm": 1.52, "refractive_index_at_589_nm_by_polarisation": {"along b": 1.51, "at 33° from c": 1.52, "at 38° from a": 1.53}, "birefringence_at_long_wavelengths": 0.015, "birefringence_at_589_nm": 0.015, "abbe_number": 62, "onset_of_direct_absorption_at_1_per_μm_eV": 5.11, "onset_above_band_gap_eV": 0.86, "onset_of_direct_absorption_at_10_per_μm_eV": 6.74, "direct_absorption_at_589_nm_per_μm": 0, "efficiency_of_an_ideal_solar_cell_0.5_μm_thick_by_direct_absorption_percent": 0.0}, "ground_state": {"method": "r²SCAN", "program": "dft", "energy_above_hull_meV_per_atom": 61, "magnetic_order": "none"}, "notes_on_the_results": {"notes": ["Every transition is moved up by 1.59 eV, which makes the least direct gap 4.29 eV, as in HSE06. The band gap in HSE06 is 4.26 eV, and without phonons nothing is absorbed between the two.", "The transition across r²SCAN's least direct gap, at Γ, is forbidden or nearly so: its Kane energy 2|p|²/m is under 0.01 eV. No transition at that point up to 3.0 eV higher has a mean Kane energy of 1 eV.", "Direct absorption that is under 1 per μm, but can still matter in a thick piece, begins at the least direct gap of 4.29 eV.", "Some polarisation reaches 1 per μm at 4.99 eV, and at 5.36 eV all of them do, a spread of 0.38 eV. The first polarisation lies at 11° from a and the last at 21° from c, 85° apart.", "Spin–orbit coupling, which is left out, narrows the band gap by 0.10 eV, and may move the onsets by as much."]}, "run_times": {"this_property": ["HSE06 single point with band energies (20 atoms, 36 k-points, bands at 5 k-points): 14 s on 16 vCPUs (AMD EPYC).", "r²SCAN single point with independent-particle optics (20 atoms, 64 k-points, 152 bands, k·p interpolation between the k-points): 66 s on 4 vCPUs (Intel Xeon).", "r²SCAN single point with independent-particle optics (20 atoms, 64 k-points, 1 k-point for the optics, 32 empty bands): 33 s on 4 vCPUs (Intel Xeon).", "Together these used 10 vCPU-minutes."]}}